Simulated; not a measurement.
{"subject": "Diffusion of one Mo adatom on Pd(111)", "series": ["Adatoms on Pd(111), in which the adatom changes", "Mo adatoms on metals' close-packed faces, in which the substrate's metal changes"], "substrate": "The cell has Pd₆₄ and one adatom, in 10.96 × 10.96 Å at 60°, and is 22.1 Å high. It was cut from the fcc crystal (a = 3.875 Å in PBEsol), with close-packed rows along x, and its lowest 32 atoms are held. The clean slab was relaxed in each semilocal method, also from one random shake, which found nothing lower by over 0.02 eV. No other reconstruction was tried, whatever the real face does.", "method": {"PBEsol": "Plane-wave PAW in the DFT code, with a cutoff of 420 eV (the middle of a smooth one), 3 × 3 k-points centred on Γ, Gaussian smearing of 0.15 eV extrapolated to zero, and a dipole correction. Spin is collinear, with a free moment. Each site and saddle is converged to 0.03 eV/Å on DFT's own forces, and each saddle's DFT curvature along its path is negative or nearly zero, unless a doubt says otherwise. Forces had an SCF tolerance of 1e-6 eV an atom, which is looser than the default. Each energy had the default, and the program's search for lower electronic states. In a magnetic slab that search keeps the order of the slab's moments.", "r²SCAN+rVV10": "Converged in the same way at its own lattice constant (+0.4%), with a cutoff of 450 eV. Its points began at PBEsol's, and it had no search of its own for other sites or paths.", "RPBE": "Converged in the same way at its own lattice constant (+2.7%), with a cutoff of 420 eV. Its points began at PBEsol's, and it had no search of its own for other sites or paths.", "search": "The learned potential PET-MAD-S v1.6.0 and then PET-OMAD-S v1.0.0, corrected to this case's 18 PBEsol points, proposed the structures. From 6 unlike places it found 2 sites and traced 1 path between sites, and 4 exchanges with one surface atom, of which DFT followed the lowest if it came within about 0.6 eV of the hops. Every energy here is DFT's, but which sites a saddle joins, and the stability of each point in other directions, rest on that corrected potential. An exchange that DFT didn't follow can still end far below the adatom's lowest site.", "left_out": "The energies have no zero-point or thermal part, and no spin–orbit coupling. The cell is neutral, and the surface has no defects but those named."}, "known_errors": ["Against 87 measured barriers on flat faces, mostly of metals, r²SCAN+rVV10's median error is 26% (0.08 eV), more often too high than too low, which misses our mark of 20%. Between cases that share an adatom or a substrate and differ by over 0.1 eV, it has the right order in 169 of 186 pairs, with a mean error of 47% of the mean difference. The measurements have errors too, and those of different laboratories sometimes differ severalfold. On the 67 that all three have, the median errors are 25% in r²SCAN+rVV10, 26% in PBEsol and 19% in RPBE.", "Against 26 measured adsorption energies of metal atoms, nearly all on metals, r²SCAN+rVV10's median error is 26% (0.53 eV; always guessing the measured median gives 15%), and it binds too strongly in 21. That misses our mark of 10%.", "A harder search from other starts, begun on another potential, was made for 24 random cases of this sort. It changed none of 31 barriers by over 0.03 eV, and 2 more had a value in only one of the searches. Rearranged structures are only met by chance, and it met one over 0.1 eV below the usual search's lowest in 1 of those cases. In one its lowest site was 1.6 eV (20%) higher.", "In 15 random cases on flat metals, two more layers with a finer k-mesh and more vacuum changed barriers by a mean of 0.01 eV (2% of their mean size) and at most 0.03 eV, and adsorption energies by a mean of 0.04 eV (1% or less of their mean size) and at most 0.14 eV. In 1 case the larger cell gave no barrier. In one more the two cells' lowest sites were unlike structures, 2.8 eV apart.", "In 11 random cases on flat metals, a wider cell changed barriers by a mean of 0.01 eV (3% of their mean size) and at most 0.07 eV, and adsorption energies by a mean of 0.04 eV (1% of their mean size) and at most 0.11 eV. In one more the two cells' lowest sites were unlike structures, 1.1 eV apart."], "meanings": "An adsorption energy is from the clean slab and the free atom, and is negative where the atom binds. A barrier for hopping is the highest saddle on the lowest route that was found from the adatom's lowest site to a copy of it, less that site's energy. A structure counts as rearranged, and not as a site, if an atom of the slab has left its place, or if the adatom lies over 2 Å below where it would touch the slab from above (by covalent radii).", "doubts": ["Some of these results are doubtful; see the notes after them."], "energies_eV": {"barrier for hopping, in the easiest direction": {"PBEsol": 0.103, "r²SCAN+rVV10": 0.079, "RPBE": 0.072}, "adsorption energy": {"PBEsol": -4.704, "r²SCAN+rVV10": -3.509, "RPBE": -3.292}}, "agreement_between_methods": ["The barrier for hopping spans 0.031 eV among these 3 methods, or 37% of their mean size.", "The adsorption energy spans 1.412 eV among these 3 methods, or 37% of their mean size.", "They agree on the sign of each energy that more than one of them gives."], "rates_per_second": {"about": "At 25, 100, 250 and 400 °C, for crossing one copy of that saddle from the site that its barrier counts from, by transition-state theory with no tunnelling or recrossing. Every method takes PBEsol's prefactors, which treat the adatom alone, on a held slab, as a quantum harmonic oscillator. The prefactors haven't been checked against measurements, and an error of 0.1 eV in a barrier changes a rate 49-fold at 25 °C and 5.6-fold at 400 °C.", "hopping, in the easiest direction": {"prefactor": "4.4e12, 4.4e12, 4.4e12, 4.3e12 (from vibrations of 5.1, 5.1 and 6.4 THz at the site, and 5.9 and 6.5 THz across the saddle)", "note": "The barrier is under 3 kT from 25 °C in RPBE, and from 100 °C in r²SCAN+rVV10, and from 250 °C in PBEsol. The motion is then no longer by separate hops, and the rate is only a scale.", "PBEsol": "8.0e10, 1.8e11, 4.4e11, 7.4e11", "r²SCAN+rVV10": "2.0e11, 3.8e11, 7.5e11, 1.1e12", "RPBE": "2.7e11, 4.7e11, 8.8e11, 1.3e12", "fastest_over_slowest": "3.3, 2.6, 2, 1.7"}}, "routes_in_PBEsol": {"barrier for hopping, in the easiest direction": "Routes of this height span the whole plane. On the corrected potential one of them has 2 moves, of 1.6 and 1.6 Å, and advances by (1.4, -2.4) Å."}, "sites_and_saddles_in_PBEsol": {"lowest site": {"place": "an hcp hollow (above an atom of the second layer)", "nearest_neighbours_A": "3 Pd at 2.28", "height_over_the_clean_slab's_outermost_atom_A": 1.43, "most_displaced_atom_of_the_slab": "Pd, by 0.22 Å", "adatom's_Bader_charge_e": 0.84, "adatom's_Hirshfeld_moment_muB": 0.0, "change_in_the_work_function_eV": -0.74, "atoms_around_the_adatom_A": "Mo 0.00 0.00 0.00; Pd 1.56 0.90 -1.40; Pd -1.56 0.90 -1.40; Pd 0.00 -1.80 -1.40; Pd 0.00 3.15 -1.39; Pd 2.73 -1.58 -1.39; Pd -2.73 -1.58 -1.39; Pd 0.00 0.00 -3.57"}, "saddle of the hop": {"energy_over_the_lowest_site_eV": 0.103, "place": "0.3 Å from a bridge", "nearest_neighbours_A": "2 Pd at 2.26, 1 Pd at 2.42", "height_over_the_clean_slab's_outermost_atom_A": 1.46, "most_displaced_atom_of_the_slab": "Pd, by 0.29 Å", "adatom's_Bader_charge_e": 0.84, "adatom's_Hirshfeld_moment_muB": 0.0, "change_in_the_work_function_eV": -0.72, "adatom's_rough_share_of_the_motion_along_the_path": 0.67, "atoms_around_the_adatom_A": "Mo 0.00 0.00 0.00; Pd 0.56 1.59 -1.51; Pd -1.09 -1.28 -1.51; Pd 1.79 -1.03 -1.27; Pd -2.16 1.25 -1.25; Pd 0.45 -3.47 -1.43; Pd 3.23 1.34 -1.43; Pd -0.92 0.53 -3.63; Pd 0.44 -1.84 -3.68; Pd 1.81 0.54 -3.68; Pd -0.94 3.76 -1.45; Pd -3.73 -1.07 -1.45"}, "other site 1": {"energy_over_the_lowest_site_eV": 0.011, "place": "an fcc hollow (above no atom of the second layer)", "nearest_neighbours_A": "3 Pd at 2.28", "height_over_the_clean_slab's_outermost_atom_A": 1.45, "most_displaced_atom_of_the_slab": "Pd, by 0.23 Å", "adatom's_Bader_charge_e": 0.84, "adatom's_Hirshfeld_moment_muB": 0.0, "change_in_the_work_function_eV": -0.72, "atoms_around_the_adatom_A": "Mo 0.00 0.00 0.00; Pd 0.00 1.80 -1.40; Pd 1.56 -0.90 -1.40; Pd -1.56 -0.90 -1.40; Pd -2.73 1.58 -1.40; Pd 0.00 -3.15 -1.40; Pd 2.73 1.58 -1.40; Pd -1.36 0.79 -3.64; Pd 0.00 -1.57 -3.64; Pd 1.36 0.79 -3.64"}}, "clean_surface": {"work_function_eV": {"PBEsol": 5.4, "r²SCAN+rVV10": 5.29, "RPBE": 5.04}, "top_layer's_d_band_centre_from_the_Fermi_level_eV": {"PBEsol": {"Pd": -1.79}}, "largest_Hirshfeld_moment_of_an_atom_muB": {"PBEsol": 0.0, "r²SCAN+rVV10": 0.5, "RPBE": 0.41}}, "free_atom": {"moment_muB": {"PBEsol": 6.0, "r²SCAN+rVV10": 6.0, "RPBE": 6.0}}, "notes_on_the_results": {"doubts": ["The methods give the adatom unlike spins at its lowest site, with 0.0 μB in PBEsol, 2.8 μB in r²SCAN+rVV10 and 1.2 μB in RPBE.", "The clean slab is magnetic in r²SCAN+rVV10 (up to 0.50 μB on an atom) and RPBE (up to 0.41 μB on an atom), but not in PBEsol. That magnetism may be an error of the functional, which its values then carry."]}, "run_times": ["r²SCAN+rVV10 relaxation of a bulk metal in the DFT code (1 atoms): 9 s on 8 vCPUs (AMD EPYC).", "r²SCAN+rVV10 relaxation of a clean slab (64 atoms): 696 s on 16 vCPUs (AMD EPYC).", "PBEsol relaxation of a bulk metal in the DFT code (1 atoms): 7 s on 8 vCPUs (AMD EPYC).", "PBEsol relaxation of a clean slab, 2 runs (64 atoms): 76 to 222 s each on 16 vCPUs (AMD EPYC).", "search for sites and paths on the learned potential PET-MAD-S v1.6.0 (65 atoms): 299 s on 8 vCPUs (AMD EPYC).", "PBEsol single points that steer the search in the DFT code, 4 runs (65 atoms): 236 to 386 s each on 16 vCPUs (AMD EPYC, Intel Xeon).", "search for sites and paths on the learned potential PET-OMAD-S v1.0.0, corrected to the DFT points so far, 3 runs (65 atoms): 64 to 176 s each on 8 vCPUs (AMD EPYC, Intel Xeon).", "PBEsol points that settle a minimum, and its search for lower states, in the DFT code, 2 runs (65 atoms): 292 to 849 s each on 16 vCPUs (AMD EPYC, Intel Xeon).", "PBEsol points that settle a saddle, and its search for lower states, in the DFT code, 2 runs (65 atoms): 802 to 849 s each on 16 vCPUs (AMD EPYC, Intel Xeon).", "PBEsol single point of a clean slab, with the search for lower states, in the DFT code (64 atoms): 229 s on 16 vCPUs (AMD EPYC).", "PBEsol states of a free atom in the DFT code (1 atoms): 10 s on 8 vCPUs (AMD EPYC).", "PBEsol single points for the adatom's vibrations in the DFT code, 2 runs (65 atoms): 317 to 446 s each on 16 vCPUs (Intel Xeon).", "r²SCAN+rVV10 single point of a clean slab, with the search for lower states, in the DFT code (64 atoms): 250 s on 16 vCPUs (AMD EPYC).", "r²SCAN+rVV10 states of a free atom in the DFT code (1 atoms): 25 s on 8 vCPUs (AMD EPYC).", "r²SCAN+rVV10 points that settle a minimum, and its search for lower states, in the DFT code, 2 runs (65 atoms): 848 to 2,460 s each on 16 vCPUs (AMD EPYC, Intel Xeon).", "r²SCAN+rVV10 points that settle a saddle, and its search for lower states, in the DFT code (65 atoms): 956 s on 16 vCPUs (AMD EPYC).", "RPBE relaxation of a bulk metal in the DFT code (1 atoms): 12 s on 8 vCPUs (AMD EPYC).", "RPBE relaxation of a clean slab, 2 runs (64 atoms): 30 to 203 s each on 16 vCPUs (AMD EPYC).", "RPBE single point of a clean slab, with the search for lower states, in the DFT code (64 atoms): 193 s on 16 vCPUs (AMD EPYC).", "RPBE states of a free atom in the DFT code (1 atoms): 9 s on 8 vCPUs (AMD EPYC).", "RPBE points that settle a minimum, and its search for lower states, in the DFT code, 2 runs (65 atoms): 634 to 915 s each on 16 vCPUs (Intel Xeon).", "RPBE points that settle a saddle, and its search for lower states, in the DFT code (65 atoms): 542 s on 16 vCPUs (AMD EPYC)."]}